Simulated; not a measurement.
{"formula": "KOH", "space_group": "P2_1/c", "property": "relaxed structure and ground state", "method": {"name": "BLYP", "program": "dft", "in_general": "The crystal is relaxed with density functional theory in a plane-wave PAW code, using BLYP, a GGA functional, with spin. DFT starts from a learned potential's guess (PET-MAD or PET-OMat) where that lies near the starting structure, and from the starting structure too where the guess goes far. A few collinear magnetic orders are tried wherever a moment survives, and the relaxation keeps the starting symmetry unless such an order lowers it. All this is at 0 K, for perfectly ordered crystals, without zero-point energy, spin–orbit coupling, a Hubbard U or long-range dispersion forces.", "caveats": ["When hot, KOH is cubic, with its OH ions oriented at random. This is an ordered monoclinic form."]}, "values": {"volume_Å3_per_atom": 15.5, "density_g_per_cm3": 2.0, "formation_energy_eV_per_atom": -1.361, "band_gap_eV": 3.57, "least_direct_gap_eV": 3.57, "magnetic_order": "none"}, "structure": {"cell": {"a": 6.189, "b": 4.049, "c": 8.18, "beta": 114.85}, "sites": [["K", "4e", 0.2118, 0.2383, 0.4394], ["O", "4e", 0.2731, 0.7168, 0.225], ["H", "4e", 0.4085, 0.6541, 0.7301]], "relaxed_in": "BLYP", "starting_structure": "a measured one, of the deuterated compound, from the Crystallography Open Database", "before_relaxation": {"space_group": "P2_1/c", "cell": {"a": 5.903, "b": 3.942, "c": 7.922, "beta": 113.95}, "sites": [["K", "4e", 0.205, 0.243, 0.441], ["O", "4e", 0.266, 0.736, 0.211], ["H", "4e", 0.431, 0.639, 0.737]]}}, "measured": ["Measured at an unlisted temperature: a = 5.903 Å, b = 3.942 Å, c = 7.922 Å and β = 113.95° (Mach et al., Zeitschrift für anorganische und allgemeine Chemie 553, 187, 1987; COD 1538672). That crystal had deuterium in place of hydrogen. The relaxed volume is 10.4% larger. In the measured cell, the relaxed fractional coordinates put every atom within 0.14 Å of its measured place."], "notes_on_the_results": {"notes": ["Relaxed KOH: space group P2_1/c, 12 atoms in the primitive cell, 15.50 Å³ per atom, 2.00 g/cm³", "Neighbours: K has 6 O at 2.73 to 3.22 Å [KO₆ octahedron, uneven bonds, angles 64 to 103°]. O has 1 H at 0.97 Å and 6 K at 2.73 to 3.22 Å. H has 1 O at 0.97 Å, and faces 1 O at 2.38 Å (O–H···O 171°). The shortest K–K distance is 3.71 Å.", "The strongest bonds, judged by their lengths, form layers, and the shortest contact between those is H–H at 2.28 Å. Between atoms other than H it is K–O at 3.22 Å. The longer bonds between the layers would make it count as three-dimensional if all were about 0.1 Å shorter, so calling it layered says little about how firmly the layers hold.", "DFT ends in this structure both from the starting structure and from a learned potential's guess.", "Formation energy: −1.361 eV per atom, from bcc K (space group Im-3m), O₂ molecules and H₂ molecules.", "Magnetism: no moments survive from a start with parallel spins.", "Band gap (BLYP): 3.57 eV, direct, at Γ."]}, "run_times": {"this_calculation": ["BLYP single point, 3 runs (12 atoms): from 8 s (60 k-points, spin-polarised) to 13 s (200 k-points) on 4 vCPUs, summing to 34 s.", "BLYP relaxation, 3 runs (12 atoms): from 8 s (50 k-points, 2 steps) to 65 s (60 k-points, 20 steps) on 4 vCPUs, summing to 87 s.", "BLYP single point with band energies, 2 runs (12 atoms, 50 k-points): 5 s (bands at 5 k-points) and 14 s (bands at 120 k-points) on 4 vCPUs (Intel Xeon).", "Together these used 9.3 vCPU-minutes."]}}